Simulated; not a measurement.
{"formula": "RbPb2Br5", "space_group": "I4/mcm", "property": "relaxed structure and ground state", "method": {"name": "BEEF-vdW", "program": "VASP 6.6.1", "in_general": "The crystal is relaxed with density functional theory in VASP, a plane-wave PAW code, using BEEF-vdW, a nonlocal van der Waals functional that was trained on molecules, solids and surfaces, with spin. DFT starts from a learned potential's guess (PET-MAD or PET-OMat) where that lies near the starting structure, and from the starting structure too where the guess goes far. A few collinear magnetic orders are tried wherever a moment survives, and the relaxation keeps the starting symmetry unless such an order lowers it. All this is at 0 K, for perfectly ordered crystals, without zero-point energy, spin–orbit coupling or a Hubbard U. VASP gives the energies, forces and stresses, and our own optimiser moves the atoms and the cell, with the stress corrected for the finite cutoff.", "caveats": ["Spin–orbit coupling, which is left out, may narrow this gap. In our tests on 186 insulators with lead, pooled over methods from PBE and r²SCAN to hybrids and G₀W₀, it took 0.3 eV off the gap in the median, and up to 1.4."]}, "structure": {"cell": {"a": 8.68, "c": 15.276}, "sites": [["Rb", "4a", 0, 0, 0.25], ["Pb", "8h", 0.1697, 0.6697, 0], ["Br", "4c", 0, 0, 0], ["Br", "16l", 0.1555, 0.6555, 0.3679]], "relaxed_in": "BEEF-vdW", "starting_structure": "a measured one from the Crystallography Open Database", "before_relaxation": {"space_group": "I4/mcm", "cell": {"a": 8.41, "c": 14.5}, "sites": [["Rb", "4a", 0, 0, 0.25], ["Pb", "8h", 0.158, 0.658, 0], ["Br", "4c", 0, 0, 0], ["Br", "16l", 0.163, 0.663, 0.365]]}}, "values": {"volume_Å3_per_atom": 35.97, "density_g_per_cm3": 5.19, "formation_energy_eV_per_atom": -1.211, "band_gap_eV": 3.07, "least_direct_gap_eV": 3.19, "magnetic_order": "none"}, "measured": ["Measured at an unlisted temperature: a = 8.410 Å and c = 14.500 Å (Journal of the Chemical Society, page 119, 1937; COD 1010211). Cells that old were often given in kX units, and so may be 0.2% too short. The relaxed volume is 12.2% larger. In the measured cell, the relaxed fractional coordinates put every atom within 0.14 Å of its measured place."], "notes_on_the_results": {"notes": ["Relaxed RbPb₂Br₅: space group I4/mcm, 16 atoms in the primitive cell, 35.97 Å³ per atom, 5.19 g/cm³", "Neighbours: Rb has 10 Br (8 at 3.74 and 2 at 3.82 Å). Pb has 8 Br (2 at 2.95, 2 at 3.22 and 4 at 3.47 Å). Br1 has 4 Pb at 3.22 Å and 2 Rb at 3.82 Å. Br2 has 3 Pb (1 at 2.95 and 2 at 3.47 Å) and 2 Rb at 3.74 Å.", "Formation energy: −1.211 eV per atom, from bcc Rb (space group Im-3m), fcc Pb (space group Fm-3m) and solid Br₂ (space group Cmce).", "Magnetism: no moments survive from a start with parallel spins.", "Band gap (BEEF-vdW): 3.07 eV, indirect, from a point near k = (0.55, 0, 0.05) to the zone-boundary point k = (0, 0, 1). The least direct gap is 3.19 eV, at the zone-boundary point k = (0, 0, 1). Spin–orbit coupling, which is left out, may narrow this gap. In our tests on 186 insulators with lead, pooled over methods from PBE and r²SCAN to hybrids and G₀W₀, it took 0.3 eV off the gap in the median, and up to 1.4. Here k is in the reciprocal axes of the conventional cell."]}, "run_times": {"this_calculation": ["VASP, BEEF-vdW single point (16 atoms, 16 k-points, spin-polarised, light settings): 2.0 min on 32 vCPUs (AMD EPYC).", "The learned potential PET-OMat, finite-difference Hessian to precondition DFT's relaxation, 2 runs (16 atoms): 9 s each on 4 vCPUs (Intel Xeon).", "VASP, BEEF-vdW relaxation, 2 runs (16 atoms): 4.3 min (16 k-points, 4 steps) and 6.0 min (32 k-points, 5 steps) on 32 vCPUs.", "VASP, BEEF-vdW single point with band energies (16 atoms, 16 k-points, bands at 80 k-points): 5.2 min on 32 vCPUs (Intel Xeon).", "Together these used 9.3 vCPU-hours."]}}